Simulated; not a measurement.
{"formula": "TaHS", "space_group": "P-3m1", "property": "optical response and colour of a metal", "method": {"name": "r²SCAN+rVV10", "program": "dft", "known_error": "In our tests on 21 metals, its reflectance near 633 nm missed the measured one by 4 percentage points in the median, but by 19 to 28 in copper, TiN and AuAl₂, and in an earlier test by 38 in VN."}, "notes": ["The spectrum is that of independent particles, without local fields or spin–orbit coupling. The free electrons' damping isn't calculated, but taken as 0.1 eV. The transitions between bands are smeared by 0.1 eV, and their lifetimes, which would smooth peaks and dips, are left out.", "A reflectance is a flat surface's at normal incidence, and the colour is that of its mirror reflection in daylight. They and ε are means over polarisations. The film is free-standing and has that mean ε, and the sunlight is AM1.5G. The sphere is far smaller than the wavelength, and a value for a range is a mean over photon energy.", "Local fields would change ε most for light polarised perpendicular to its layers."], "caution": "Some of these results are doubtful; see the notes after them.", "structure": {"cell": {"a": 3.229, "c": 8.979}, "sites": [["Ta", "2d", "1/3", "2/3", 0.1467], ["H", "2c", 0, 0, 0.1014], ["S", "2d", "1/3", "2/3", 0.6752]], "relaxed_in": "r²SCAN+rVV10", "starting_structure": "a calculated one from the Alexandria database"}, "values": {"unscreened_plasma_energy_of_free_electrons_eV": null, "polarisation_of_plasmon_and_onset": "none, as they are those of the mean ε", "lowest_plasmon_eV": null, "interband_onset_eV": null, "reflectance_percent": {"450 nm": 39, "550 nm": 37, "633 nm": 37, "650 nm": 37}, "permittivity_at_633_nm": {"ε1": 13, "ε2": 8.1}, "interband_ε2": {"0.5 eV": 9.6, "0.75 eV": 7.5, "1 eV": 7.1, "1.25 eV": 6.5, "1.5 eV": 5.9, "2 eV": 8.3, "3 eV": 9.9, "5 eV": 11}, "colour_CIELAB": {"L*": 67, "a*": 1, "b*": -2, "C*": 2}, "sunlight_absorbed_by_an_opaque_piece_percent": 64, "daylight_through_a_10_nm_film_percent": 39, "width_of_hyperbolic_range_eV": 0.0, "absorption_of_a_small_sphere_in_water_um2_per_um3": {"400 to 700 nm": 8.2, "700 to 1350 nm": 3.1}, "mean_interband_ε2_from_800_to_2500_nm": 7.1}, "ground_state": {"method": "r²SCAN+rVV10", "program": "dft", "energy_above_hull_meV_per_atom": 0, "magnetic_order": "none"}, "notes_on_the_results": {"notes": ["In this method it is a semimetal, whose few free carriers depend on how the Fermi level is smeared. Their plasma energy comes out about 0.9 eV (1.0 across c and 0.4 along c), which is too rough to count as a value, and the plasmon gets none either.", "Up to 8 eV, the mean ε₂ of the transitions between bands has local peaks of 11 at 2.8 eV, 14 at 5.7 eV and 10 at 7.3 eV. It is already over 1 at 0.3 eV, the lowest energy that is looked at, so no onset is given.", "At 633 nm, depending on the polarisation, it reflects 39% across c and 31% along c, a contrast of 8 points.", "The absorption of a small sphere of it in water has no strong, clear peak between 0.5 and 5 eV, but rises to 25 μm² per μm³ by 5 eV. The sphere's plasmon needs ε₁ near −3.5 and a small ε₂.", "From 5.83 eV to 6.88 eV, ε₁ is negative for one polarisation and positive for another, and that is the widest of several such stretches. But to count as hyperbolic it has to be larger in size than ε₂ in both, and no such range is 0.05 eV wide. Within that stretch it comes nearest at 6.08 eV, where ε is −2.5 + 11i across c and 3.3 + 9.1i along c.", "The remaining notes are on the crystal's structure and ground state.", "The ground state's bands, in r²SCAN+rVV10, touch or overlap only slightly, and that functional can close a real gap."]}, "run_times": {"this_property": ["r²SCAN+rVV10 single point with independent-particle optics (6 atoms, 960 k-points, 56 bands, k·p interpolation between the k-points): 30 s on 4 vCPUs (Intel Xeon)."]}}